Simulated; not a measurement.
{"formula": "C3H3N5O4", "space_group": "P2_1/c", "property": "relaxed structure and formation energy", "method": {"name": "r²SCAN+rVV10", "program": "dft", "known_error": "On molecular and organic crystals with hydrogen in our tests, none with a Hubbard U, it put 14 formation energies 0.1 eV per atom below their measured enthalpies, and made volumes 5% too small, on average. Its competing phases and elements may have used any of our builds. Put on one zero, their energies agreed within 0.13 meV per atom in nine of ten, but about one magnetic run in fifty ended in another state."}, "notes": ["The hull is built from a list of measured and predicted phases of these elements, in the same method. Most of those were relaxed by a learned potential and then loosely by DFT, which in a few left the potential's cell as it was.", "The formation energy leaves out zero-point energy, which matters with so much hydrogen.", "The cohesive energy is relative to free atoms, and not to free molecules.", "An organic compound can lie far above the hull and still keep, since its bonds change only over high barriers.", "The groups are judged by their atoms' distances, and leave out bonds to metals.", "A label such as C1 counts that element's sites, in the structure's order.", "The formation energy is relative to graphite, H₂ molecules, O₂ molecules and N₂ molecules.", "In a crystal of molecules, the gap in r²SCAN+rVV10 was typically 35 to 45% narrower than by G₀W₀ in our tests."], "values": {"formation_energy_eV_per_atom": -0.081, "energy_above_hull_meV_per_atom": 630, "cohesive_energy_eV_per_atom": 4.45, "band_gap_eV": 3.21, "gap_is_direct": false, "least_direct_gap_eV": 3.28, "density_g_per_cm3": 1.89, "volume_Å3_per_atom": 10.12, "magnetic_order": "none", "covalent_groups_of_non_metals_per_formula_unit": {"C3H3N5O4": 1}, "dimensions_of_bonding": 0, "is_polar": false, "nearest_neighbours_Å": {"C–H": 1.08, "O–N": 1.22, "C–N": 1.32, "N–N": 1.34}, "neighbours": {"C1": "3 N (1 at 1.32, 1 at 1.34 and 1 at 1.44 Å)", "C2": "1 H at 1.08 Å and 2 N at 1.32 and 1.36 Å (N–C–N 110°)", "C3": "2 H at 1.09 Å (111° apart) and 2 N at 1.42 and 1.52 Å (N–C–N 109°)", "H1, H2 and H3": "1 C at 1.08 to 1.09 Å", "O1, O2, O3 and O4": "1 N at 1.22 Å", "N1": "2 C at 1.32 and 1.34 Å (102° apart)", "N2": "1 C at 1.32 Å and 1 N at 1.34 Å (C–N–N 101°)", "N3": "1 N at 1.34 Å and 2 C at 1.36 and 1.42 Å", "N4 and N5": "2 O at 1.22 Å (125 to 126° apart) and 1 C at 1.44 to 1.52 Å"}, "lowest_mixture_of_other_formulas": [{"formula": "C3H3O3N3", "space_group": "C2/c", "share_of_atoms": 0.578, "formation_energy_eV_per_atom": -0.711, "structure_is_from": "the Materials Project"}, {"formula": "N2", "space_group": "P4_2/mnm", "share_of_atoms": 0.178, "formation_energy_eV_per_atom": -0.047, "structure_is_from": "the Materials Project"}, {"formula": "CO2", "space_group": "Pa-3", "share_of_atoms": 0.133, "formation_energy_eV_per_atom": -1.384, "structure_is_from": "the Materials Project"}, {"formula": "NH4HCO3", "space_group": "Pccn", "share_of_atoms": 0.111, "formation_energy_eV_per_atom": -0.965, "structure_is_from": "the Materials Project"}], "energy_above_that_mixture_meV_per_atom": 630}, "structure": {"cell": {"a": 6.481, "b": 9.172, "c": 10.543, "beta": 104.36}, "sites": [["C", "4e", 0.0704, 0.2005, 0.4205], ["C", "4e", 0.1287, 0.7473, 0.7585], ["C", "4e", 0.3067, 0.5368, 0.6786], ["H", "4e", 0.2166, 0.7421, 0.8597], ["H", "4e", 0.245, 0.0565, 0.1171], ["H", "4e", 0.3706, 0.5046, 0.78], ["O", "4e", 0.2695, -0.0007, 0.4965], ["O", "4e", 0.3011, 0.1896, 0.6225], ["O", "4e", 0.3648, 0.0084, 0.8688], ["O", "4e", 0.4905, 0.7222, 0.5961], ["N", "4e", 0.0128, 0.1538, 0.296], ["N", "4e", 0.0219, 0.6806, 0.5504], ["N", "4e", 0.1502, 0.6474, 0.6678], ["N", "4e", 0.225, 0.1244, 0.5203], ["N", "4e", 0.494, 0.5956, 0.6309]], "relaxed_in": "r²SCAN+rVV10", "before_relaxation": {"source": "a measured one from the Crystallography Open Database", "space_group": "P2_1/c", "cell": {"a": 6.63, "b": 9.289, "c": 10.983, "beta": 104.84}, "sites": [["C", "4e", 0.0729, 0.2002, 0.42], ["C", "4e", 0.1219, 0.748, 0.7509], ["C", "4e", 0.2991, 0.5416, 0.6753], ["H", "4e", 0.198, 0.7389, 0.8351], ["H", "4e", 0.249, 0.0362, 0.1221], ["H", "4e", 0.352, 0.515, 0.7643], ["O", "4e", 0.2692, 0.002, 0.493], ["O", "4e", 0.3053, 0.1886, 0.6132], ["O", "4e", 0.3789, 0.0105, 0.865], ["O", "4e", 0.4881, 0.7224, 0.6039], ["N", "4e", 0.0184, 0.1553, 0.3003], ["N", "4e", 0.0189, 0.6857, 0.5505], ["N", "4e", 0.1466, 0.6524, 0.6644], ["N", "4e", 0.2277, 0.1246, 0.5159], ["N", "4e", 0.4847, 0.5979, 0.6342]]}}, "measured": ["Measured at an unlisted temperature: a = 6.630 Å, b = 9.289 Å, c = 10.983 Å and β = 104.84° (Vasiliev et al., Acta Crystallographica C, 2000; COD 2011186). The relaxed volume is 7.1% smaller. In the measured cell, the relaxed fractional coordinates put every atom but H within 0.12 Å of its measured place, and every H within 0.27 Å. A measured place of H is often rough, above all where it was found with X-rays, which hardly see H and put it too near the atom that it is bonded to."], "notes_on_the_results": {"notes": ["DFT reaches this structure both by itself and after a learned potential has taken the relaxation's first steps. No distortion of lower symmetry was looked for, except any that an order of spins or orbitals brings, so the crystal may be unstable against one.", "Its volume ends 7% smaller than in the measured structure from which it began. The calculation leaves out thermal and zero-point expansion.", "The strongest bonds, judged by their lengths, form separate C₃H₃O₄N₅ groups, and the shortest contact between those is H–O at 2.36 Å. Between atoms other than H it is O–N at 2.75 Å.", "Another structure of this formula, a measured one (COD 7235786) in space group P-1, made of separate C₆H₂O₈N₉ and NH₄ groups, lies 30 meV per atom below the crystal. That structure has a formation energy of −0.111 eV per atom and 9.7 Å³ per atom, and is listed with 60 atoms in its primitive cell. On its own mesh of k-points, that structure's gap is 1.9 eV in r²SCAN+rVV10.", "No moments survive from a start with parallel spins.", "The band gap is indirect, from Γ to the zone-boundary point k = (0.5, 0, 0). The least direct gap lies at a point near k = (0.1, 0, −0.37). Here k is in the reciprocal axes of the conventional cell."]}, "run_times": {"relaxation_and_ground_state": ["The learned potential PET-MAD, first guess at the structure, which DFT may not use (60 atoms): 19 s on 4 vCPUs (AMD EPYC).", "r²SCAN+rVV10 single point, 2 runs (60 atoms, 16 k-points, spin-polarised): 15 to 21 s each on 16 vCPUs (Intel Xeon).", "r²SCAN+rVV10 relaxation, 4 runs (60 atoms): from 5 s (12 k-points, 3 steps) to 32 s (16 k-points, 14 steps) on 16 vCPUs, summing to 67 s.", "r²SCAN+rVV10 single point with band energies, 3 runs (60 atoms, 20 k-points): from 6 s (bands at 10 k-points) to 48 s (bands at 70 k-points) on 16 vCPUs, summing to 79 s.", "Together these used 50 vCPU-minutes."]}}